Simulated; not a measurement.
{"formula": "MgPtAu4", "space_group": "C2/c", "property": "plasma frequency and Fermi velocity", "method": {"name": "r²SCAN", "program": "The DFT code and BoltzTraP2 26.3.1", "known_error": "In our tests on 28 metals, its plasma frequencies missed the measured ones by 13% in the median and were mostly too high, most of all in the magnets Fe and FeSn, at 1.7 and 2.6 times the measured."}, "notes": ["BoltzTraP2 interpolated the bands from 2121 irreducible k-points. The sums over the Fermi surface are at 300 K, without spin–orbit coupling. The plasma frequency is Drude's, unscreened. All electrons are taken to have one mean free path λ, which isn't calculated. Correlations that make electrons heavier are left out."], "structure": {"cell": {"a": 8.642, "b": 5.019, "c": 9.796, "beta": 106.96}, "sites": [["Mg", "4c", 0.25, 0.25, 0], ["Pt", "4e", 0, 0.5829, 0.25], ["Au", "8f", 0.0824, 0.2535, 0.5004], ["Au", "8f", 0.1665, 0.0782, 0.25]], "relaxed_in": "r²SCAN", "starting_structure": "a calculated one from the Alexandria database"}, "values": {"plasma_frequency_eV": 6.1, "rms_fermi_velocity_1e5_m_per_s": 8.4, "resistivity_times_mean_free_path_1e-16_ohm_m2": 11.7, "lowest_plasma_frequency_eV": 5.59, "highest_plasma_frequency_eV": 6.4, "resistivity_times_mean_free_path_along_best_axis_1e-16_ohm_m2": 10.4, "resistivity_times_mean_free_path_along_worst_axis_1e-16_ohm_m2": 14.6}, "ground_state": {"method": "r²SCAN", "program": "dft", "energy_above_hull_meV_per_atom": 77, "magnetic_order": "none"}, "notes_on_the_results": {"notes": ["The plasma frequency is 6.40 eV along a, 6.27 along b and 5.59 normal to the ab plane, with a root mean square of 6.10. On their own k-mesh, these sums have 0.34 states per eV and atom at the Fermi level.", "The resistivity times λ is 10.4 × 10⁻¹⁶ Ω m² at 2° from a, 10.9 along b and 14.6 at 2° from the normal to the ab plane, with a harmonic mean of 11.7."]}, "run_times": {"this_property": ["r²SCAN single point with band energies, 9 runs (12 atoms, 256 k-points): from 11 s (bands at 116 k-points) to 53 s (bands at 320 k-points) on 16 vCPUs, summing to 5.3 min.", "BoltzTraP2, band interpolation and Boltzmann transport, 4 runs (12 atoms): from 10 s (6 bands, 116 irreducible k-points) to 28 s (7 bands, 2,121 irreducible k-points) on 4 vCPUs (AMD EPYC), summing to 63 s.", "Together these used 89 vCPU-minutes."]}}